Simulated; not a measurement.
{"formula": "La2ON", "space_group": "P-3m1", "property": "relaxed structure and formation energy", "method": {"name": "r²SCAN", "program": "dft", "known_error": "On compounds other than oxides and halides in our tests, it missed measured formation enthalpies by 0.06 eV per atom and volumes by 1.6% on average. Its competing phases and elements may have used any of our builds. Put on one zero, their energies agreed within 0.13 meV per atom in nine of ten, but about one magnetic run in fifty ended in another state."}, "notes": ["A learned potential took the relaxation's first steps, and DFT finished it. No distortion of lower symmetry was looked for, except any that an order of spins or orbitals brings, so the crystal may be unstable against one.", "The hull is built from a list of measured and predicted phases of these elements, in the same method. Most of those were relaxed by a learned potential and then loosely by DFT, which in a few left the potential's cell as it was.", "The states at the Fermi level are averaged over about 0.1 eV.", "The formation energy is relative to double hcp La, O₂ molecules and N₂ molecules."], "values": {"formation_energy_eV_per_atom": -2.285, "energy_above_hull_meV_per_atom": 91, "cohesive_energy_eV_per_atom": 6.16, "band_gap_eV": 0.0, "states_at_fermi_level_per_eV_per_atom": 0.44, "unenhanced_sommerfeld_coefficient_mJ_per_K2_per_mol_of_atoms": 1.04, "density_g_per_cm3": 7.26, "volume_Å3_per_atom": 17.61, "magnetic_order": "none", "dimensions_of_bonding": 3, "is_polar": false, "nearest_neighbours_Å": {"La–N": 2.58, "La–O": 2.63}, "neighbours": {"La": "3 N at 2.58 Å, 3 O at 2.63 Å and 9 La (6 at 3.61 and 3 at 3.68 Å) [LaN₃O₃ trigonal prism]", "O": "6 La at 2.63 Å", "N": "6 La at 2.58 Å"}, "lowest_mixture_of_other_formulas": [{"formula": "La8O5N3", "space_group": "R-3m", "share_of_atoms": 0.571, "formation_energy_eV_per_atom": -2.553, "structure_is_by_analogy": true}, {"formula": "La3ON2", "space_group": "Immm", "share_of_atoms": 0.429, "formation_energy_eV_per_atom": -2.111, "structure_is_from": "Alexandria"}], "energy_above_that_mixture_meV_per_atom": 79}, "structure": {"cell": {"a": 3.613, "c": 6.231}, "sites": [["La", "2d", "1/3", "2/3", 0.2566], ["O", "1a", 0, 0, 0], ["N", "1b", 0, 0, 0.5]], "relaxed_in": "r²SCAN", "before_relaxation": {"source": "a calculated one from the Alexandria database", "space_group": "P-3m1", "cell": {"a": 3.616, "c": 6.253}, "sites": [["La", "2d", "1/3", "2/3", 0.2572], ["O", "1a", 0, 0, 0], ["N", "1b", 0, 0, 0.5]]}}, "notes_on_the_results": {"notes": ["Through its 3 O and 3 N, La shares edges with 12 La, and corners with 6 La (La–N/O–La 180°).", "The crystal lies 91 meV per atom above another structure of this formula, one from Alexandria in space group R-3m. That structure has a formation energy of −2.375 eV per atom and 17.8 Å³ per atom, and is listed with 4 atoms in its primitive cell. On its own mesh of k-points, that structure's gap is zero in r²SCAN.", "Weak moments appear on a coarse mesh of k-points, but not on the finest."]}, "run_times": {"relaxation_and_ground_state": ["The learned potential PET-MAD, first guess at the structure, which DFT may not use (4 atoms): 18 s on 4 vCPUs (AMD EPYC).", "r²SCAN single point, 8 runs: from 4 s (4 atoms, 196 k-points, spin-polarised) to 7 s (8 atoms, 288 k-points, spin-polarised, light settings) on 4 vCPUs (AMD EPYC), summing to 41 s.", "r²SCAN single point, 2 runs (8 atoms, 288 k-points, spin-polarised, light settings): 11 to 12 s each on 16 vCPUs (Intel Xeon).", "r²SCAN relaxation (4 atoms, 648 k-points, spin-polarised, 5 steps): 12 s on 4 vCPUs (AMD EPYC).", "r²SCAN relaxation, 2 runs (4 atoms, 3,564 k-points, spin-polarised, 5 steps): 15 to 17 s each on 16 vCPUs (AMD EPYC).", "r²SCAN single point with band energies (4 atoms, 847 k-points, bands at 375 k-points): 5 s on 4 vCPUs (AMD EPYC).", "Together these used 20 vCPU-minutes."]}}